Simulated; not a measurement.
{"material": "amorphous SiO₂/largely crystalline HfO₂ with an oxide layer of 75% Mg and 25% Sr", "family": "dipole layers between amorphous silica and largely crystalline hafnia", "design": {"dopant": "Sr", "codopant": "Mg", "share": 75}, "added_cations_1e14_per_cm2": {"Mg": 5.44, "Sr": 1.81}, "method": "Learned potentials made this structure. NEP89 quenched the two films, and PET-MAD relaxed them, and then, with every mass set to 25 u, melted the middle of the stack at 5000 K, held it at 3200 K for 4.5 ps, cooled it to 1400 K in 9 ps and then to 100 K, and relaxed it. r²SCAN at 500 eV (PAW, Γ point, dipole correction) then relaxed it for up to 12 steps, towards 0.12 eV/Å. Atoms tagged 0 stayed where the potentials put them, and those tagged 2 moved as one body. The undoped stacks' and crystalline oxides' values were calculated beforehand in the DFT code, with the same PAW files. A threshold shift is the vacuum step of a blank, which is the same stack with a layer of HfO₂, less this stack's.", "check_against_measurements": "This method missed its check: for six elements, differences between mean shifts were 0.32 V off, where 0.25 was allowed and predicting no change gives 0.44. That supports a large change's direction, and not its size. The other quantities are unchecked. Measured with Sr alone, in other stacks: the most negative of five caps of unknown dose (Kirsch et al., Applied Physics Letters, 2008), whose shifts were 0.25 to 0.6 V in size (Sivasubramani et al., VLSI Symposium 2007).", "limits": "There is no silicon channel, gate metal or fixed charge, and the layer was put at the interface by hand. The potentials have no explicit long-range electrostatics. PET-MAD's energies favour large dipoles more than r²SCAN's do, so it probably exaggerates differences between layers. The slab's free faces can set its gap. The melt's height is fixed by an assumed volume for each oxide, which the added thickness mostly repeats.", "note": "This is one small glass. Its step scatters from glass to glass by 0.6 to 1.2 V, depending on the layer, so only the mean of many is a prediction. A state's shares are as the DFT code divides it among the atoms, and another division would give other shares.", "zero_of_the_shifts": "The blank only adds HfO₂ to HfO₂, which should shift nothing, yet its vacuum step lies 0.26 ± 0.05 V from that of the stack with no layer, for an unknown cause. So the zero of these shifts is unsure by about that much, and those from the blank were mostly more negative than the measured ones.", "threshold_shift_of_all_cells_V": {"mean": -0.595, "standard_error": 0.08, "cells": 128, "mean_from_the_stack_with_no_layer": -0.33}, "r2SCAN": {"vacuum_step_hafnia_less_silica_eV": -0.199, "slab_gap_eV": 3.781, "highest_filled_state_shares": {"O": 0.95, "Si": 0.0, "Hf": 0.05, "Mg": 0.0, "Sr": 0.0}, "lowest_empty_state_shares": {"O": 0.6, "Si": 0.09, "Hf": 0.13, "Mg": 0.14, "Sr": 0.04}, "threshold_shift_V": -1.42, "largest_force_left_eV_per_angstrom": 0.221, "dopants": {"Mg": {"effective_coordination_number": 3.73, "oxygen_bond_angstrom": 1.981, "share_of_its_oxygens_on_Si": 0.71, "share_of_its_oxygens_on_Hf": 0.41}, "Sr": {"effective_coordination_number": 5.27, "oxygen_bond_angstrom": 2.465, "share_of_its_oxygens_on_Si": 0.18, "share_of_its_oxygens_on_Hf": 0.91}}, "Si_O_Si_bridges": 42, "oxygens_on_one_Si": 12, "O_O_bonds": 0}, "structure_from_the_learned_potentials": {"cell_angstrom": [10.5, 10.5, 29.0], "elements": "O O O O O O Si Si O Si Si O Si Si O O O Si O O O O O Si O Si O O O O O O Si O O Si Si Si O Si O O O O Si O O O Si O O Si Si Si O Si O O O Si O Si O O O Si O O O Si O O O Hf O Hf O O Hf O O O O O Hf Hf O O O O O O Hf O Hf O O O O Hf O O O O O O Hf Hf Hf Hf O O Hf O O O Hf Hf O O O Hf O O O Hf Hf Hf O Hf O O O Hf Hf O O Hf O O O O O Hf O Mg Mg O Mg O Mg Sr Sr O Mg O O Mg O O", "tags": "0100101101011100000011111000011001011101100101010000111000100011111111112112211222121222121121121111222111121211222221222121222221211211121121111111111111111111", "positions_angstrom": [[6.141, 8.973, 7.712], [0.556, 4.04, 13.846], [9.391, 1.949, 9.472], [10.166, 5.298, 6.666], [1.118, 7.804, 10.26], [6.963, 2.756, 8.825], [8.362, 3.185, 9.584], [6.775, 3.432, 14.82], [1.742, 6.793, 5.894], [4.219, 10.29, 10.815], [8.683, 5.002, 7.272], [8.442, 0.55, 11.415], [7.629, 4.586, 12.132], [0.593, 0.492, 12.994], [5.403, 3.307, 6.867], [3.148, 7.397, 8.071], [1.824, 9.548, 8.395], [3.17, 6.574, 6.666], [3.683, 3.306, 8.845], [4.172, 9.455, 9.462], [5.675, 0.538, 10.825], [6.64, 4.013, 13.276], [0.53, 5.854, 11.826], [3.28, 4.118, 10.275], [3.986, 9.515, 12.21], [0.199, 6.823, 6.416], [8.494, 9.266, 6.988], [4.538, 7.1, 5.938], [6.724, 8.22, 5.417], [2.392, 5.464, 10.062], [0.228, 6.603, 14.379], [7.877, 6.436, 7.051], [0.592, 8.653, 8.982], [4.648, 4.576, 11.037], [10.077, 9.801, 9.466], [9.697, 0.62, 10.345], [1.801, 6.594, 11.099], [7.12, 10.355, 10.792], [7.638, 0.006, 9.226], [6.834, 9.191, 13.445], [3.074, 0.925, 10.767], [3.407, 5.007, 6.918], [8.854, 4.558, 8.846], [2.793, 7.095, 12.274], [5.357, 8.448, 6.355], [8.195, 9.279, 14.321], [4.016, 9.436, 6.697], [2.479, 3.286, 11.427], [8.147, 7.855, 6.206], [7.968, 3.675, 6.587], [6.979, 1.038, 6.879], [7.304, 10.127, 7.7], [2.931, 1.871, 12.051], [5.547, 5.749, 10.302], [6.19, 0.179, 13.767], [4.506, 4.257, 7.834], [0.11, 7.644, 7.818], [5.345, 5.358, 8.747], [7.016, 9.059, 11.793], [3.329, 9.028, 8.146], [9.567, 7.525, 5.438], [6.842, 2.643, 7.215], [8.268, 3.38, 11.229], [5.569, 2.361, 15.042], [0.366, 0.893, 11.428], [4.949, 1.153, 14.133], [5.133, 7.228, 10.483], [4.332, 1.97, 12.863], [5.881, 7.941, 13.782], [10.496, 5.451, 13.269], [0.807, 9.421, 13.233], [9.981, 1.038, 14.008], [10.266, 3.506, 23.581], [3.346, 9.246, 18.419], [1.687, 8.104, 17.889], [10.264, 10.197, 22.056], [5.014, 9.078, 21.768], [10.252, 5.293, 19.916], [4.93, 6.624, 19.525], [5.014, 6.356, 21.569], [5.015, 3.827, 21.759], [6.762, 3.507, 23.579], [1.432, 5.563, 17.703], [8.514, 9.082, 21.763], [3.203, 4.337, 17.732], [6.764, 4.945, 22.049], [10.266, 6.313, 23.521], [10.262, 1.063, 23.533], [10.35, 2.34, 19.398], [1.513, 9.077, 21.764], [0.036, 8.521, 16.081], [4.995, 8.047, 17.905], [1.513, 7.604, 23.153], [3.086, 10.399, 19.989], [3.736, 1.463, 16.936], [8.515, 3.832, 21.767], [2.475, 2.921, 16.283], [3.247, 7.747, 19.818], [10.194, 7.719, 19.414], [6.622, 9.258, 18.387], [5.022, 1.106, 21.572], [8.514, 6.359, 21.566], [3.261, 8.753, 23.583], [7.069, 10.465, 19.844], [6.606, 4.605, 15.885], [2.134, 0.304, 17.663], [6.587, 4.203, 17.98], [1.514, 2.358, 23.158], [8.455, 6.607, 19.433], [5.013, 7.606, 23.156], [2.955, 8.097, 15.237], [8.244, 5.449, 17.853], [10.266, 4.943, 22.05], [3.265, 6.31, 23.525], [1.518, 6.354, 21.567], [10.262, 8.754, 23.58], [3.264, 10.191, 22.055], [1.591, 7.047, 16.058], [6.763, 6.313, 23.524], [6.764, 8.755, 23.582], [8.515, 1.111, 21.572], [1.559, 1.26, 19.489], [1.516, 3.825, 21.763], [8.752, 0.225, 17.438], [3.265, 3.504, 23.58], [3.265, 4.943, 22.05], [8.513, 7.609, 23.151], [5.016, 2.359, 23.154], [3.267, 1.062, 23.524], [8.672, 1.232, 19.365], [1.51, 1.104, 21.575], [6.618, 5.146, 19.857], [6.681, 7.752, 19.765], [6.764, 10.197, 22.057], [1.442, 6.593, 19.5], [10.336, 10.343, 19.669], [3.189, 5.216, 19.76], [8.514, 2.359, 23.158], [2.626, 2.711, 18.797], [2.941, 5.423, 15.675], [6.768, 1.064, 23.532], [4.892, 3.013, 17.605], [7.806, 2.705, 18.382], [10.086, 9.107, 17.927], [1.925, 1.423, 13.246], [2.299, 3.866, 14.676], [8.561, 0.592, 15.347], [4.958, 0.007, 17.776], [9.511, 2.851, 13.6], [8.156, 2.59, 14.965], [9.938, 8.451, 14.279], [5.059, 6.715, 15.679], [10.075, 3.961, 17.794], [7.009, 5.59, 11.067], [2.618, 8.768, 13.44], [8.273, 8.207, 17.87], [4.9, 5.52, 17.821], [4.723, 7.709, 12.191], [8.894, 5.085, 13.055], [3.864, 0.527, 15.122]]}, "structure_after_r2SCAN": {"cell_angstrom": [10.5, 10.5, 29.0], "elements": "O O O O O O Si Si O Si Si O Si Si O O O Si O O O O O Si O Si O O O O O O Si O O Si Si Si O Si O O O O Si O O O Si O O Si Si Si O Si O O O Si O Si O O O Si O O O Si O O O Hf O Hf O O Hf O O O O O Hf Hf O O O O O O Hf O Hf O O O O Hf O O O O O O Hf Hf Hf Hf O O Hf O O O Hf Hf O O O Hf O O O Hf Hf Hf O Hf O O O Hf Hf O O Hf O O O O O Hf O Mg Mg O Mg O Mg Sr Sr O Mg O O Mg O O", "tags": "0100101101011100000011111000011001011101100101010000111000100011111111112112211222121222121121121111222111121211222221222121222221211211121121111111111111111111", "positions_angstrom": [[6.141, 8.973, 7.712], [0.118, 3.846, 13.54], [9.391, 1.949, 9.472], [10.166, 5.298, 6.666], [1.055, 7.792, 10.258], [6.963, 2.756, 8.825], [8.362, 3.191, 9.586], [6.581, 3.232, 14.604], [1.742, 6.793, 5.894], [4.15, 10.279, 10.819], [8.683, 5.002, 7.272], [8.359, 0.6, 11.409], [7.485, 4.615, 12.069], [0.592, 0.462, 13.023], [5.403, 3.307, 6.867], [3.148, 7.397, 8.071], [1.824, 9.548, 8.395], [3.17, 6.574, 6.666], [3.683, 3.306, 8.845], [4.172, 9.455, 9.462], [5.611, 0.54, 10.796], [6.465, 3.918, 13.103], [0.298, 5.716, 11.601], [3.196, 4.136, 10.226], [3.892, 9.504, 12.21], [0.199, 6.823, 6.416], [8.494, 9.266, 6.988], [4.538, 7.1, 5.938], [6.724, 8.22, 5.417], [2.262, 5.427, 9.944], [0.146, 6.464, 14.123], [7.877, 6.436, 7.051], [0.592, 8.653, 8.982], [4.522, 4.634, 11.023], [10.077, 9.801, 9.466], [9.645, 0.602, 10.335], [1.634, 6.491, 11.049], [7.053, 10.356, 10.767], [7.638, 0.006, 9.226], [6.716, 9.015, 13.285], [2.943, 0.856, 10.7], [3.407, 5.007, 6.918], [8.854, 4.558, 8.846], [2.595, 6.884, 12.259], [5.357, 8.448, 6.355], [8.111, 9.095, 14.086], [4.016, 9.436, 6.697], [2.399, 3.269, 11.347], [8.147, 7.855, 6.206], [7.968, 3.675, 6.587], [6.979, 1.038, 6.879], [7.304, 10.127, 7.7], [2.844, 1.854, 11.947], [5.445, 5.781, 10.288], [6.106, 0.017, 13.657], [4.506, 4.257, 7.834], [0.11, 7.644, 7.818], [5.345, 5.358, 8.747], [6.976, 8.995, 11.643], [3.329, 9.028, 8.146], [9.567, 7.525, 5.438], [6.842, 2.643, 7.215], [8.265, 3.391, 11.247], [5.396, 2.149, 14.884], [0.268, 0.882, 11.468], [4.826, 0.968, 13.948], [5.034, 7.252, 10.492], [4.276, 1.843, 12.687], [5.684, 7.833, 13.632], [10.232, 5.338, 13.052], [0.953, 9.43, 13.266], [9.91, 0.893, 13.992], [9.889, 3.137, 23.285], [2.968, 8.851, 18.06], [1.244, 7.763, 17.714], [9.888, 9.827, 21.759], [4.638, 8.709, 21.472], [9.889, 4.937, 19.613], [4.575, 6.288, 19.25], [4.637, 5.987, 21.273], [4.638, 3.457, 21.463], [6.386, 3.138, 23.282], [1.098, 5.239, 17.39], [8.137, 8.712, 21.467], [2.874, 4.011, 17.49], [6.388, 4.576, 21.753], [9.89, 5.943, 23.225], [9.886, 0.694, 23.236], [10.016, 1.996, 19.082], [1.137, 8.707, 21.468], [-0.202, 8.28, 15.835], [4.663, 7.69, 17.656], [1.137, 7.235, 22.856], [2.712, 10.0, 19.659], [3.392, 1.166, 16.784], [8.139, 3.462, 21.47], [2.23, 2.637, 15.974], [2.886, 7.369, 19.5], [9.795, 7.383, 19.167], [6.254, 8.905, 18.118], [4.645, 0.736, 21.275], [8.138, 5.989, 21.27], [2.885, 8.383, 23.287], [6.713, 10.134, 19.539], [6.347, 4.37, 15.686], [1.766, -0.044, 17.346], [6.255, 3.872, 17.749], [1.138, 1.988, 22.861], [8.093, 6.276, 19.172], [4.637, 7.236, 22.859], [2.811, 7.965, 15.459], [7.909, 5.122, 17.602], [9.89, 4.574, 21.753], [2.888, 5.94, 23.228], [1.142, 5.984, 21.27], [9.886, 8.384, 23.284], [2.888, 9.821, 21.758], [1.337, 6.761, 15.845], [6.387, 5.944, 23.228], [6.388, 8.385, 23.285], [8.139, 0.742, 21.276], [1.191, 0.871, 19.198], [1.14, 3.455, 21.466], [8.504, -0.047, 17.164], [2.889, 3.134, 23.284], [2.889, 4.573, 21.754], [8.137, 7.239, 22.855], [4.639, 1.99, 22.858], [2.89, 0.692, 23.228], [8.328, 0.904, 19.09], [1.134, 0.735, 21.278], [6.256, 4.794, 19.585], [6.327, 7.414, 19.508], [6.388, 9.827, 21.76], [1.046, 6.247, 19.228], [9.972, 9.996, 19.406], [2.814, 4.833, 19.47], [8.138, 1.989, 22.862], [2.314, 2.294, 18.47], [2.616, 5.182, 15.331], [6.392, 0.695, 23.236], [4.568, 2.677, 17.43], [7.472, 2.369, 18.079], [9.722, 8.771, 17.66], [1.838, 1.54, 13.2], [1.878, 3.582, 14.399], [8.37, 0.399, 15.166], [4.603, -0.351, 17.442], [9.196, 2.475, 13.118], [7.966, 2.397, 14.66], [9.904, 8.351, 13.996], [4.814, 6.385, 15.435], [9.715, 3.624, 17.479], [6.925, 5.531, 10.916], [2.786, 9.16, 13.921], [7.899, 7.895, 17.551], [4.545, 5.184, 17.535], [4.361, 7.617, 12.155], [8.6, 5.37, 12.947], [3.672, 0.261, 14.819]]}, "run_times": ["melt and quench of 2 cells with the learned potential PET-MAD, 64 runs (160 atoms): 2,382 to 5,599 s each on 4 vCPUs (AMD EPYC, Intel Xeon).", "r²SCAN relaxation, 128 runs (160 atoms): 110 to 929 s each on 16 vCPUs (AMD EPYC, Intel Xeon).", "HSE06 single point, 4 runs (160 atoms): 426 to 671 s each on 16 vCPUs (AMD EPYC)."]}